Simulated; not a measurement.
{"formula": "Rb2SiAs2", "space_group": "Ibam", "property": "surface energy and band edges", "of": {"face": "(1 1 0)", "termination": "Rb, with As at 1.44 Å beneath it as cut"}, "method": {"name": "r²SCAN+rVV10 on a slab, with HSE06 for the band edges that are marked so", "program": "dft", "known_error": "In our tests on ten faces, ionisation energies were on average 0.4 eV off in HSE06 and 0.8 in r²SCAN, and up to 1.1 and 1.7 too low (MgO), and seven faces' affinities 0.3 and 0.4 eV off on average, and up to 0.9 and 1.2; the surface energy is untested."}, "notes": ["The cut breaks 12.1 Rb–As (3.55 to 3.67 Å) bonds per nm², for the two new faces together.", "The slab is bare and stoichiometric. A learned potential (PET-OMat) chose its cut and starting positions, from which r²SCAN+rVV10 relaxed it, with its middle held. A reconstruction may have been missed.", "The remaining notes are on the crystal's structure and ground state.", "The gap in r²SCAN+rVV10 is typically 20 to 30% too narrow, by our tests."], "caution": "Some of these results are doubtful; see the notes after them.", "values": {"surface_energy_J_per_m2": 0.28, "ionisation_energy_eV": 1.68, "electron_affinity_eV": 0.37, "ionisation_energy_hse06_eV": 1.89, "electron_affinity_hse06_eV": 0.18, "tensile_surface_stress_averaged_over_directions_N_per_m": 0.2, "outer_atoms_move_out_from_slab_middle_A": {"Rb": -0.13}}, "structure": {"cell": {"a": 7.221, "b": 13.758, "c": 6.374}, "sites": [["Rb", "8j", 0.1618, 0.3549, 0], ["Si", "4a", 0, 0, 0.25], ["As", "8j", 0.162, 0.0966, 0]], "relaxed_in": "r²SCAN+rVV10", "starting_structure": "a calculated one from the Materials Project", "slab": {"atoms": 30, "thickness_A": 19.2, "surface_cell": {"a": 6.37, "b": 8.4, "gamma": 67.7}}}, "ground_state": {"method": "r²SCAN+rVV10", "program": "dft", "energy_above_hull_meV_per_atom": 0, "magnetic_order": "none"}, "notes_on_the_results": {"notes": ["The ionisation energy lies outside the usual range, so it may be wrong."]}, "run_times": {"this_property": ["The learned potential PET-OMat, first guess at the structure, which DFT may not use (10 atoms): 7 s on 4 vCPUs (AMD EPYC).", "The learned potential PET-OMat, screening and relaxations of candidate slabs, 3 runs (at most 128 atoms): from 44 s (1 face) to 2.2 min (13 faces) on 16 vCPUs, summing to 4.1 min.", "r²SCAN+rVV10 relaxation in a fixed cell, 2 runs (20 atoms, 9 k-points, cell with vacuum, 4 steps): 37 to 51 s each on 4 vCPUs (Intel Xeon).", "r²SCAN+rVV10 relaxation in a fixed cell, 4 runs (9 k-points, cell with vacuum): from 17 s (30 atoms, 2 steps) to 29 s (30 atoms, 4 steps) on 16 vCPUs, summing to 90 s.", "r²SCAN+rVV10 single point, 8 runs: from 11 s (10 atoms, 4×4×4 k-mesh) to 34 s (20 atoms, 12 k-points, cell with vacuum) on 4 vCPUs, summing to 2.8 min.", "r²SCAN+rVV10 single point, 4 runs (cell with vacuum): from 15 s (30 atoms, 12 k-points) to 24 s (30 atoms, 8 k-points) on 16 vCPUs, summing to 80 s.", "r²SCAN+rVV10 single point with band energies, 3 runs (cell with vacuum): from 16 s (30 atoms, 16 k-points, bands at 13 k-points) to 86 s (50 atoms, 8 k-points, bands at 15 k-points) on 16 vCPUs, summing to 2.4 min.", "r²SCAN+rVV10 single point with band energies, 2 runs (10 atoms, bands at 1 k-point): 11 s (32 k-points) and 13 s (48 k-points) on 4 vCPUs (Intel Xeon).", "HSE06 single point with band energies (10 atoms, 48 k-points, bands at 1 k-point): 8 s on 16 vCPUs (AMD EPYC).", "HSE06 single point, 3 runs (cell with vacuum): from 24 s (20 atoms, 4 k-points) to 38 s (30 atoms, 2 k-points) on 16 vCPUs (Intel Xeon), summing to 91 s.", "Together these used 3.2 vCPU-hours.", "These runs were for 3 cuts of its faces together."]}}